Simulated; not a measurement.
{"formula": "Zr4Nb2C3Bi3", "space_group": "C2/c", "property": "orbital make-up of the electronic states", "method": {"name": "r²SCAN, with Löwdin's projections of the states", "program": "our DFT code", "known_error": "In our tests on 61 crystals, our DFT code and VASP agreed within 0.05 eV on a centre and 1 point on a share nine times in ten, but another choice of orbitals often changes a share by 10 to 60% of itself, and typically moves a centre by 0.1 eV, or by 0.3 for an early metal's d and 0.7 for a metal's p."}, "notes": ["Our DFT code projects the states on free atoms' orbitals, made orthogonal by Löwdin's method, and our own script averages over energy, so counts and shares are approximate.", "A shell's centre is the mean energy of the middle 80% of its filled states, over all its element's atoms, and its marks are the means around their 10% and 90% points. Its count includes its share of the bonds, so a formally empty shell has one too.", "Energies are from the Fermi level, and states are counted down to −17 eV. A shell may have gaps between its marks, so its centre is a mean and needn't be a level. Weight in a distant band can pull a mark far out, and the centre too.", "Densities of states are of both spins, and are converged to about 5%, except beside narrow peaks and in dips. Those at the Fermi level are averaged over about 0.1 eV, so beside a steep edge they take in its tail.", "The rest of the states lies in shells that aren't named, such as most elements' outer s, or in no orbital, as between the atoms. Most metals' empty p shells aren't projected on, so their neighbours' counts and shares take in part of that weight.", "These states are calculated without spin–orbit coupling, which would split Bi 6p."], "structure": {"cell": {"a": 10.383, "b": 6.032, "c": 14.315, "beta": 104}, "sites": [["Zr", "8f", 0.1117, 0.0812, 0.0849], ["Zr", "8f", 0.2206, 0.0839, 0.4153], ["Nb", "8f", 0.0598, 0.4154, 0.9259], ["C", "4c", 0.25, 0.25, 0], ["C", "8f", 0.0826, 0.2526, 0.5], ["Bi", "4e", 0, 0.903, 0.25], ["Bi", "8f", 0.1606, 0.4216, 0.2495]], "relaxed_in": "r²SCAN", "starting_structure": "a calculated one from the Open Quantum Materials Database"}, "values": {"filled_shells": {"Zr 4d": {"electrons_per_atom": 3.0, "centre_eV": -2.83, "lower_mark_eV": null, "upper_mark_eV": -0.4}, "Nb 4d": {"electrons_per_atom": 4.1, "centre_eV": -2.82, "lower_mark_eV": null, "upper_mark_eV": -0.4}, "C 2p": {"electrons_per_atom": 3.3, "centre_eV": -3.71, "lower_mark_eV": -5.1, "upper_mark_eV": -2.6}, "Bi 6s": {"electrons_per_atom": 1.7, "centre_eV": -11.55, "lower_mark_eV": -13.1, "upper_mark_eV": -7.9}, "Bi 6p": {"electrons_per_atom": 3.4, "centre_eV": -3.36, "lower_mark_eV": -6.0, "upper_mark_eV": -0.8}}, "states_at_the_fermi_level_per_eV_per_atom": 0.51, "mean_states_per_eV_per_atom_in_ranges_from_the_fermi_level": {"−1.5 to 0 eV": 0.44, "−0.3 to 0 eV": 0.59, "0 to 0.3 eV": 0.41, "0 to 1.5 eV": 0.48}, "shares_at_the_fermi_level_percent": {"Zr 4d": 45, "Nb 4d": 26, "Bi 6p": 21, "C 2p": 4, "Bi 6s": 1, "the rest": 3}, "states_at_the_fermi_level_per_eV_per_atom_of_its_element": {"Zr 4d": 0.68, "Nb 4d": 0.79, "C 2p": 0.078, "Bi 6s": 0.017, "Bi 6p": 0.43}}, "ground_state": {"method": "r²SCAN", "program": "our DFT code", "energy_above_hull_meV_per_atom": 82, "magnetic_order": "none"}, "notes_on_the_results": {"notes": ["Part of Zr 4d lies far down, among the s bands, which pull its lower mark down to −8.0 eV, so that isn't given as a value.", "Part of Nb 4d lies far down, among the s bands, which pull its lower mark down to −7.3 eV, so that isn't given as a value.", "Within 1.5 eV of the Fermi level the density of states, per eV and atom and averaged over about 0.1 eV, is highest (0.64) at +1.10 eV. Within 1.5 eV of the Fermi level it is lowest (0.28) at the lower end of that range."]}, "run_times": {"this_property": ["Our DFT code, r²SCAN single point with density of states (24 atoms, 147 k-points, 845-point k-mesh for the density of states): 2.6 min on 16 vCPUs (Intel Xeon)."]}}